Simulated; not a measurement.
{"formula": "SnS", "space_group": "Pnma", "property": "electronic permittivity and Born charges", "method": {"name": "HSE06 perturbation theory, with the ions held, on the structure from r²SCAN+rVV10", "program": "dft", "known_error": "In our tests of HSE06 on 19 crystals without moments, the electronic permittivity was typically 2% from the measured one, and at worst 35% too low."}, "notes": ["The structure's stability wasn't tested in HSE06.", "The values leave out spin–orbit coupling."], "caution": "Some of these results are doubtful; see the notes after them.", "values": {"electronic_permittivity": null, "refractive_index": null, "principal_refractive_indices": null, "birefringence": null, "reflectance_below_the_gap": null, "electronic_polarisability_Å3_per_formula_unit": null, "electronic_permittivity_tensor": null, "born_charges_e": null}, "structure": {"cell": {"a": 11.177, "b": 3.956, "c": 4.444}, "sites": [["Sn", "4c", 0.1186, 0.25, 0.1289], ["S", "4c", 0.3501, 0.25, 0.0154]], "relaxed_in": "r²SCAN+rVV10", "starting_structure": "a measured one from the Crystallography Open Database"}, "ground_state": {"method": "r²SCAN+rVV10", "program": "dft", "energy_above_hull_meV_per_atom": 0, "magnetic_order": "none"}, "notes_on_the_results": {"notes": ["The numbers that follow are only as calculated, and are too unsure to count as results. The response to a field didn't converge with the k-points of our usual mesh, and a run on a finer one gave no result.", "Electronic permittivity ε∞, with the ions held: 10.83 along a, 11.62 along b and 9.91 along c, with a mean of 10.79. Well below the gap and above the vibrations, the mean gives a refractive index of 3.285, and the birefringence is 0.261. Light that passes straight through the layers has indices of 3.148 and 3.409, which differ by 0.261.", "Born charges in e, as means over directions: Sn +3.52 (principal values +3.05, +3.73 and +3.76), S −3.52 (principal values −4.21, −3.76 and −2.58).", "Where the gap without exact exchange is narrow or closed, as it is here, HSE06's electronic permittivity can be far off.", "The remaining notes are on the crystal's structure and ground state.", "At its size, the gap in r²SCAN+rVV10 is typically 20 to 40% too narrow, by our tests, and can be under half the real one."]}, "run_times": {"this_property": ["HSE06 single point (8 atoms, 36 k-points): 62 s on 16 vCPUs (Intel Xeon).", "HSE06 DFPT permittivity and Born charges with their ground state (8 atoms, 36 k-points): 6.3 min on 16 vCPUs (AMD EPYC).", "r²SCAN DFPT permittivity and Born charges with their ground state (8 atoms, 36 k-points): 2.1 min on 4 vCPUs (AMD EPYC).", "r²SCAN DFPT permittivity and Born charges with their ground state (8 atoms, 120 k-points, 1,024-point k-mesh for the field's response in a reduced basis): 3.4 min on 16 vCPUs (AMD EPYC).", "HSE06 DFPT permittivity and Born charges with their ground state, unfinished (8 atoms, 216 k-points): 5.0 h on 16 vCPUs (AMD EPYC).", "Together these used 83 vCPU-hours."]}}